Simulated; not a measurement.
{"formula": "Mn4Si5O15", "space_group": "P-1", "property": "relaxed structure and formation energy", "method": {"name": "r²SCAN+U (U = 1.7 eV on Mn)", "program": "dft", "known_error": "On oxides and halides with a U in our tests, it missed measured formation enthalpies by 0.03 eV per atom and volumes by 1% on average. Its competing phases and elements may have used any of our builds. Put on one zero, their energies agreed within 0.13 meV per atom in nine of ten, but about one magnetic run in fifty ended in another state."}, "notes": ["The hull is built from a list of measured and predicted phases of these elements, in the same method. Most of those were relaxed by a learned potential and then loosely by DFT, which in a few left the potential's cell as it was.", "The energies of the metals with a U, and of O₂, F₂ and Cl₂, each have a shift that is fitted to measured formation enthalpies.", "A label such as Mn1 counts that element's sites, in the structure's order.", "The formation energy is relative to Mn's fitted energy, diamond Si and O₂'s fitted energy.", "Its gap is called direct or indirect in the zone of the magnetic cell, which is twice as large as the crystal's primitive cell and folds its bands.", "In our tests on oxides, the gap in r²SCAN with a U missed measured ones by 0.5 eV on average, and was about as often too wide as too narrow.", "r²SCAN+U can choose the wrong magnetic order, or give one to a crystal that really has none."], "caution": "Some of these results are doubtful; see the notes after them.", "structure": {"cell": {"a": 6.566, "b": 7.386, "c": 12.002, "alpha": 106.08, "beta": 94.97, "gamma": 93.71}, "sites": [["Mn", "2i", 0.0365, 0.1076, 0.1656], ["Mn", "2i", 0.1212, 0.3249, 0.4495], ["Mn", "2i", 0.1869, 0.4948, 0.7341], ["Mn", "2i", 0.2485, 0.7398, 0.0317], ["Si", "2i", 0.1652, 0.0622, 0.6492], ["Si", "2i", 0.2255, 0.2727, 0.9161], ["Si", "2i", 0.2956, 0.5408, 0.2549], ["Si", "2i", 0.381, 0.7274, 0.5177], ["Si", "2i", 0.4873, 0.2005, 0.1219], ["O", "2i", 0.0269, 0.0847, 0.343], ["O", "2i", 0.0358, 0.1731, 0.9614], ["O", "2i", 0.0987, 0.4021, 0.2637], ["O", "2i", 0.1113, 0.242, 0.6047], ["O", "2i", 0.1807, 0.5941, 0.545], ["O", "2i", 0.2037, 0.4846, 0.9112], ["O", "2i", 0.2549, 0.6447, 0.1566], ["O", "2i", 0.2705, 0.8272, 0.8912], ["O", "2i", 0.2629, 0.1494, 0.7857], ["O", "2i", 0.3304, 0.943, 0.5754], ["O", "2i", 0.3335, 0.0356, 0.1346], ["O", "2i", 0.3722, 0.6923, 0.3782], ["O", "2i", 0.3997, 0.3108, 0.4296], ["O", "2i", 0.4321, 0.2582, 0.9993], ["O", "2i", 0.4881, 0.4025, 0.2249]], "relaxed_in": "r²SCAN+U (U = 1.7 eV on Mn)", "before_relaxation": {"source": "a calculated one from the Materials Project", "space_group": "P-1", "cell": {"a": 6.585, "b": 7.561, "c": 12.161, "alpha": 106.08, "beta": 94.77, "gamma": 93.46}, "sites": [["Mn", "2i", 0.0389, 0.1077, 0.1668], ["Mn", "2i", 0.1216, 0.3207, 0.4481], ["Mn", "2i", 0.1872, 0.4958, 0.7318], ["Mn", "2i", 0.2378, 0.7306, 0.0303], ["Si", "2i", 0.1657, 0.0631, 0.6487], ["Si", "2i", 0.2333, 0.2677, 0.9104], ["Si", "2i", 0.2929, 0.5389, 0.2545], ["Si", "2i", 0.3754, 0.7275, 0.5169], ["Si", "2i", 0.4916, 0.2071, 0.1206], ["O", "2i", 0.0266, 0.079, 0.3392], ["O", "2i", 0.0392, 0.1691, 0.954], ["O", "2i", 0.1001, 0.3983, 0.264], ["O", "2i", 0.1122, 0.2417, 0.6057], ["O", "2i", 0.1794, 0.5949, 0.5477], ["O", "2i", 0.2033, 0.4754, 0.9067], ["O", "2i", 0.2465, 0.6443, 0.1589], ["O", "2i", 0.2626, 0.818, 0.8893], ["O", "2i", 0.278, 0.1452, 0.7822], ["O", "2i", 0.321, 0.9404, 0.5684], ["O", "2i", 0.3361, 0.0477, 0.1338], ["O", "2i", 0.3679, 0.6859, 0.3777], ["O", "2i", 0.4042, 0.3071, 0.4284], ["O", "2i", 0.4412, 0.2595, 0.996], ["O", "2i", 0.4902, 0.4073, 0.2225]]}}, "values": {"formation_energy_eV_per_atom": -2.662, "energy_above_hull_meV_per_atom": 67, "band_gap_eV": 1.11, "gap_is_direct": false, "least_direct_gap_eV": 1.12, "density_g_per_cm3": 3.59, "volume_Å3_per_atom": 11.56, "magnetic_order": "antiferromagnetic", "kind_of_order_is_decided_in_this_method": false, "net_moment_μB_per_formula_unit": 0.0, "dimensions_of_bonding": 3, "is_polar": false, "nearest_neighbours_Å": {"Si–O": 1.58, "Mn–O": 1.82}, "neighbours": {"Mn1": "6 O (5 at 2.09 to 2.20 and 1 at 2.63 Å) [1 more O at 2.85 Å]", "Mn2": "6 O (5 at 1.87 to 2.12 and 1 at 2.44 Å) [MnO₆ octahedron, uneven bonds, angles 79 to 100°]", "Mn3": "7 O (4 at 2.07 to 2.18 and 3 at 2.57 to 2.85 Å)", "Mn4": "6 O at 1.82 to 2.20 Å [MnO₆ octahedron, uneven bonds, angles 73 to 103°]", "Si1, Si2, Si3, Si4 and Si5": "4 O at 1.58 to 1.70 Å [SiO₄ tetrahedron, angles 97 to 121°]", "O1": "1 Si at 1.64 Å and 2 Mn at 1.90 and 2.19 Å", "O2, O3, O5 and O8": "1 Si at 1.62 to 1.70 Å and 3 Mn (2 at 1.98 to 2.20 and 1 at 2.44 to 2.64 Å)", "O4, O6 and O11": "1 Si at 1.58 to 1.61 Å and 2 Mn at 2.02 to 2.20 Å", "O7 and O13": "1 Si at 1.59 to 1.60 Å and 1 Mn at 1.82 to 1.87 Å (Si–O–Mn 146 to 169°)", "O9": "2 Si at 1.63 and 1.64 Å (146° apart) and 2 Mn at 2.85 Å", "O10 and O12": "2 Si at 1.60 to 1.62 Å (141 to 143° apart)", "O14 and O15": "2 Si at 1.64 to 1.68 Å (128 to 137° apart) and 1 Mn at 2.16 to 2.18 Å"}, "shortest_distances_of_other_pairs_Å": {"Mn–Si": 2.74, "Si–Si": 3.0, "Mn–Mn": 3.13}, "lowest_mixture_of_other_formulas": [{"formula": "SiO2", "space_group": "P3_221", "share_of_atoms": 0.375, "formation_energy_eV_per_atom": -3.12, "structure_is_from": "the Materials Project"}, {"formula": "MnSiO3", "space_group": "P-1", "share_of_atoms": 0.347, "formation_energy_eV_per_atom": -2.711, "structure_is_from": "the Materials Project"}, {"formula": "Mn7SiO12", "space_group": "I4_1/acd", "share_of_atoms": 0.278, "formation_energy_eV_per_atom": -2.225}], "energy_above_that_mixture_meV_per_atom": 67}, "notes_on_the_results": {"notes": ["DFT reaches this structure both by itself and after a learned potential has taken the relaxation's first steps. No distortion of lower symmetry was looked for, except any that an order of spins or orbitals brings, so the crystal may be unstable against one.", "Through its 6 to 7 O, each Mn shares edges with 3 to 5 Mn and 0 to 3 Si, and corners with 3 to 6 Si. Through its 4 O, each Si shares edges with 0 to 2 Mn, and corners with 3 to 5 Mn and 2 Si (Si–O–Si 128 to 146°).", "No other structure of this formula was found to lie lower.", "The magnetic order is undecided, since the lowest states are too close to rank with confidence.", "Occupations of the d shells' natural orbitals, out of 1 for each spin, with U = 1.7 eV on Mn: Mn1, majority 1.00 × 3, 0.99 × 2 and minority 0.09, 0.07, 0.03, 0.02 × 2; Mn2, majority 1.00 × 2, 0.99 × 2, 0.42 and minority 0.23, 0.13, 0.09, 0.06, 0.05; Mn3, majority 1.00 × 2, 0.99 × 3 and minority 0.08, 0.07, 0.04, 0.03, 0.02; Mn4, majority 1.00 × 2, 0.99 × 2, 0.41 and minority 0.22, 0.14, 0.09, 0.08, 0.05.", "The electrons with a U may settle in several states, and this is the lowest that a search found in this cell."]}, "run_times": {"relaxation_and_ground_state": ["The learned potential PET-OMat, first guess at the structure, which DFT may not use (48 atoms): 16 s on 4 vCPUs (AMD EPYC).", "r²SCAN+U single point, 65 runs (spin-polarised): from 14 s (48 atoms, 24 k-points) to 1.9 min (96 atoms, 42 k-points) on 16 vCPUs, summing to 43 min.", "r²SCAN+U search for the lowest filling of the orbitals, 3 runs (spin-polarised, light settings): from 41 s (48 atoms, 6 k-points) to 49 s (96 atoms, 4 k-points) on 16 vCPUs (AMD EPYC), summing to 2.3 min.", "r²SCAN+U relaxation, 3 runs (spin-polarised): from 28 s (48 atoms, 18 k-points, 9 steps) to 2.0 min (96 atoms, 12 k-points, 10 steps) on 16 vCPUs, summing to 3.6 min.", "r²SCAN+U single point with band energies, 2 runs (96 atoms, 42 k-points, spin-polarised): 3.1 min (bands at 65 k-points) and 10 min (bands at 68 k-points) on 16 vCPUs.", "Together these used 16 vCPU-hours."]}}